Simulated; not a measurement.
{"material": "amorphous SiO₂/largely crystalline HfO₂ with an oxide layer of 75% Zr and 25% Al", "family": "dipole layers between amorphous silica and largely crystalline hafnia", "design": {"dopant": "Zr", "codopant": "Al", "share": 25}, "added_cations_1e14_per_cm2": {"Al": 1.81, "Zr": 5.44}, "method": "Learned potentials made this structure. NEP89 quenched the two films, and PET-MAD relaxed them, and then, with every mass set to 25 u, melted the middle of the stack at 5000 K, held it at 3200 K for 4.5 ps, cooled it to 1400 K in 9 ps and then to 100 K, and relaxed it. r²SCAN at 500 eV (PAW, Γ point, dipole correction) then relaxed it for up to 12 steps, towards 0.12 eV/Å. Atoms tagged 0 stayed where the potentials put them, and those tagged 2 moved as one body. The undoped stacks' and crystalline oxides' values were calculated beforehand in the DFT code, with the same PAW files. A threshold shift is the vacuum step of a blank, which is the same stack with a layer of HfO₂, less this stack's.", "check_against_measurements": "This method missed its check: for six elements, differences between mean shifts were 0.32 V off, where 0.25 was allowed and predicting no change gives 0.44. That supports a large change's direction, and not its size. The other quantities are unchecked. Measured with Al alone, in other stacks: +40 mV for each 10¹⁴/cm² (Suarez-Segovia et al., IEEE Electron Device Letters), and +0.12 V for 0.56 nm of its oxide (Zheng et al., IEEE Transactions on Electron Devices, 2022). No measured shift was compared for Zr.", "limits": "There is no silicon channel, gate metal or fixed charge, and the layer was put at the interface by hand. The potentials have no explicit long-range electrostatics. PET-MAD's energies favour large dipoles more than r²SCAN's do, so it probably exaggerates differences between layers. The slab's free faces can set its gap. The melt's height is fixed by an assumed volume for each oxide, which the added thickness mostly repeats.", "note": "This is one small glass. Its step scatters from glass to glass by 0.6 to 1.2 V, depending on the layer, so only the mean of many is a prediction. A state's shares are as the DFT code divides it among the atoms, and another division would give other shares.", "zero_of_the_shifts": "The blank only adds HfO₂ to HfO₂, which should shift nothing, yet its vacuum step lies 0.26 ± 0.05 V from that of the stack with no layer, for an unknown cause. So the zero of these shifts is unsure by about that much, and those from the blank were mostly more negative than the measured ones. This layer's mean shift is negative from the blank and positive from the stack with no layer, so the calculation doesn't show which way it moves a threshold.", "threshold_shift_of_all_cells_V": {"mean": -0.049, "standard_error": 0.066, "cells": 128, "mean_from_the_stack_with_no_layer": 0.216}, "r2SCAN": {"vacuum_step_hafnia_less_silica_eV": -1.742, "slab_gap_eV": 4.172, "highest_filled_state_shares": {"O": 0.94, "Si": 0.0, "Hf": 0.06, "Zr": 0.0, "Al": 0.0}, "lowest_empty_state_shares": {"O": 0.4, "Si": 0.0, "Hf": 0.59, "Zr": 0.0, "Al": 0.0}, "threshold_shift_V": -0.163, "largest_force_left_eV_per_angstrom": 0.09, "dopants": {"Al": {"effective_coordination_number": 4.41, "oxygen_bond_angstrom": 1.804, "share_of_its_oxygens_on_Si": 0.33, "share_of_its_oxygens_on_Hf": 0.67}, "Zr": {"effective_coordination_number": 5.32, "oxygen_bond_angstrom": 2.08, "share_of_its_oxygens_on_Si": 0.44, "share_of_its_oxygens_on_Hf": 0.52}}, "Si_O_Si_bridges": 41, "oxygens_on_one_Si": 14, "O_O_bonds": 0}, "structure_from_the_learned_potentials": {"cell_angstrom": [10.5, 10.5, 29.0], "elements": "O O O O O Si O Si O O O O Si O Si O Si O Si O O O O Si O Si Si Si O Si O O O Si O Si Si O Si Si O O Si O O Si O Si O O O O O O O Si Si O O O O Si O O O O O O Si O O Si O Hf O O O O Hf Hf O O Hf O O Hf O O Hf O Hf O O O O O Hf O Hf O O O O O O O Hf O O O Hf Hf Hf O O Hf O Hf Hf O O O Hf Hf Hf O O O O O O Hf Hf Hf O O Hf O O O O O O Hf O O O O O O Zr O Al O O O Zr Zr Zr O O O O Al Zr O Zr", "tags": "00010111010101100110000000010110111000000010110111001100010111111011110112222121121122112121222212112222122121122112121222111122211211121111121211111111111111111111111", "positions_angstrom": [[1.98, 3.914, 7.925], [7.871, 2.614, 8.042], [5.545, 5.747, 6.546], [5.311, 8.216, 10.475], [4.013, 0.08, 5.966], [0.485, 0.776, 11.8], [4.029, 6.517, 9.09], [8.969, 2.693, 15.428], [9.98, 6.447, 5.165], [6.815, 5.906, 14.396], [4.756, 4.007, 8.314], [7.161, 10.481, 12.131], [0.583, 4.335, 8.654], [7.402, 9.668, 9.693], [3.765, 7.686, 10.23], [0.914, 9.46, 8.904], [7.845, 2.907, 6.427], [0.412, 2.338, 12.261], [2.17, 10.297, 9.455], [8.814, 4.104, 5.906], [8.344, 1.584, 5.592], [6.611, 7.559, 8.224], [1.002, 4.284, 5.511], [5.262, 9.753, 6.582], [1.362, 9.98, 6.39], [8.335, 0.04, 6.114], [10.143, 5.045, 6.005], [8.1, 0.127, 10.845], [5.351, 8.254, 5.959], [5.715, 0.337, 16.006], [9.67, 10.424, 11.308], [2.798, 0.661, 8.218], [7.017, 7.632, 18.121], [6.113, 10.039, 13.277], [2.66, 2.108, 14.508], [9.176, 7.733, 5.803], [5.084, 4.227, 6.745], [10.095, 8.07, 7.1], [2.203, 3.553, 6.336], [0.196, 9.522, 7.455], [6.27, 3.27, 6.177], [4.989, 9.603, 8.169], [6.597, 4.298, 14.016], [9.394, 0.018, 7.369], [8.206, 1.641, 10.312], [4.688, 5.062, 9.548], [2.123, 1.965, 6.032], [2.292, 5.279, 11.051], [9.247, 8.539, 14.294], [6.113, 5.352, 10.256], [6.756, 10.362, 6.454], [8.835, 9.25, 5.185], [2.667, 6.891, 11.178], [4.566, 10.417, 12.888], [10.26, 2.956, 8.827], [2.582, 0.539, 6.619], [6.294, 7.138, 6.676], [3.09, 9.119, 10.012], [7.734, 7.048, 5.995], [6.266, 8.48, 13.672], [8.391, 4.189, 10.252], [7.366, 4.989, 11.256], [8.206, 6.129, 12.058], [1.985, 4.845, 12.592], [1.672, 0.718, 10.681], [10.331, 5.324, 7.607], [3.592, 4.445, 10.572], [1.019, 5.039, 10.061], [8.7, 2.856, 9.393], [6.675, 4.06, 12.416], [3.7, 4.014, 5.928], [6.108, 8.802, 9.168], [9.512, 1.416, 14.595], [1.77, 7.266, 22.308], [5.268, 0.582, 23.835], [0.02, 0.896, 22.009], [5.267, 3.39, 23.773], [1.994, 4.652, 19.848], [8.771, 2.015, 22.303], [2.666, 6.439, 14.073], [8.401, 2.393, 16.905], [1.768, 0.583, 23.83], [3.637, 3.553, 19.555], [2.319, 4.662, 15.254], [5.271, 8.643, 23.781], [5.271, 7.267, 22.312], [1.609, 7.116, 16.141], [6.604, 9.939, 16.998], [3.521, 9.931, 23.407], [1.677, 7.84, 20.112], [0.022, 9.933, 23.405], [2.739, 9.802, 18.256], [3.519, 0.897, 22.015], [8.77, 5.83, 23.833], [5.265, 5.829, 23.835], [7.024, 8.675, 21.83], [1.816, 1.076, 18.459], [0.02, 6.149, 22.013], [9.094, 1.178, 18.336], [8.757, 7.454, 20.201], [1.768, 5.829, 23.828], [3.519, 6.15, 22.013], [1.766, 3.39, 23.768], [7.019, 6.15, 22.02], [5.23, 4.89, 19.962], [3.513, 3.419, 21.818], [0.017, 4.679, 23.397], [3.846, 7.517, 18.079], [0.019, 8.67, 21.827], [8.81, 4.764, 19.889], [0.202, 3.921, 19.667], [3.516, 4.68, 23.399], [5.268, 2.015, 22.306], [5.246, 1.799, 16.482], [4.229, 4.62, 17.633], [7.021, 9.933, 23.411], [5.359, 2.386, 20.096], [1.768, 2.014, 22.299], [6.694, 8.915, 19.828], [1.773, 8.641, 23.776], [8.768, 3.391, 23.772], [0.015, 3.421, 21.814], [0.419, 5.533, 16.132], [5.328, 6.125, 18.381], [10.383, 8.62, 19.654], [8.475, 2.17, 19.994], [7.018, 3.424, 21.82], [7.02, 0.9, 22.021], [8.771, 8.642, 23.785], [5.106, 9.971, 19.786], [9.254, 10.279, 16.721], [7.018, 4.68, 23.404], [6.955, 3.666, 19.775], [3.57, 8.674, 19.702], [0.193, 0.015, 19.157], [8.774, 0.584, 23.832], [8.666, 6.169, 18.324], [2.055, 2.0, 20.178], [5.272, 7.406, 20.165], [4.272, 10.05, 15.67], [1.015, 0.013, 13.16], [3.528, 8.673, 21.825], [0.024, 5.276, 18.108], [8.771, 7.269, 22.313], [4.29, 7.084, 15.539], [2.607, 8.475, 14.133], [0.22, 2.425, 18.272], [4.32, 6.274, 13.119], [8.232, 9.921, 19.082], [5.22, 3.884, 14.691], [8.819, 6.67, 13.979], [3.018, 2.486, 17.807], [5.445, 7.049, 14.181], [10.396, 3.574, 15.434], [9.627, 8.002, 17.882], [6.497, 0.453, 14.577], [3.005, 8.51, 16.437], [2.944, 10.458, 14.021], [1.239, 3.34, 13.813], [8.989, 6.136, 16.122], [7.924, 3.591, 14.608], [0.194, 5.96, 14.076], [7.012, 4.959, 18.1], [8.128, 9.064, 17.401], [3.937, 3.282, 16.062], [1.584, 10.189, 15.859], [10.257, 10.106, 14.97]]}, "structure_after_r2SCAN": {"cell_angstrom": [10.5, 10.5, 29.0], "elements": "O O O O O Si O Si O O O O Si O Si O Si O Si O O O O Si O Si Si Si O Si O O O Si O Si Si O Si Si O O Si O O Si O Si O O O O O O O Si Si O O O O Si O O O O O O Si O O Si O Hf O O O O Hf Hf O O Hf O O Hf O O Hf O Hf O O O O O Hf O Hf O O O O O O O Hf O O O Hf Hf Hf O O Hf O Hf Hf O O O Hf Hf Hf O O O O O O Hf Hf Hf O O Hf O O O O O O Hf O O O O O O Zr O Al O O O Zr Zr Zr O O O O Al Zr O Zr", "tags": "00010111010101100110000000010110111000000010110111001100010111111011110112222121121122112121222212112222122121122112121222111122211211121111121211111111111111111111111", "positions_angstrom": [[1.98, 3.914, 7.925], [7.871, 2.614, 8.042], [5.545, 5.747, 6.546], [5.294, 8.193, 10.467], [4.013, 0.08, 5.966], [0.417, 0.649, 11.772], [4.006, 6.52, 9.057], [8.846, 2.383, 15.302], [9.98, 6.447, 5.165], [6.719, 5.676, 14.328], [4.756, 4.007, 8.314], [7.09, 10.41, 12.098], [0.583, 4.335, 8.654], [7.38, 9.645, 9.663], [3.748, 7.677, 10.208], [0.914, 9.46, 8.904], [7.845, 2.907, 6.427], [0.267, 2.199, 12.243], [2.169, 10.293, 9.449], [8.814, 4.104, 5.906], [8.344, 1.584, 5.592], [6.611, 7.559, 8.224], [1.002, 4.284, 5.511], [5.262, 9.753, 6.582], [1.362, 9.98, 6.39], [8.335, 0.04, 6.114], [10.143, 5.045, 6.005], [8.06, 0.073, 10.829], [5.351, 8.254, 5.959], [5.6, 0.08, 15.976], [9.617, 10.289, 11.276], [2.798, 0.661, 8.218], [6.838, 7.217, 17.893], [6.046, 9.877, 13.214], [2.55, 1.92, 14.373], [9.176, 7.733, 5.803], [5.084, 4.227, 6.745], [10.095, 8.07, 7.1], [2.203, 3.553, 6.336], [0.196, 9.522, 7.455], [6.27, 3.27, 6.177], [4.989, 9.603, 8.169], [6.514, 4.069, 13.922], [9.394, 0.018, 7.369], [8.233, 1.585, 10.305], [4.664, 5.069, 9.52], [2.123, 1.965, 6.032], [2.28, 5.265, 11.006], [9.307, 8.168, 14.178], [6.083, 5.351, 10.226], [6.756, 10.362, 6.454], [8.835, 9.25, 5.185], [2.644, 6.875, 11.147], [4.485, 10.234, 12.832], [10.26, 2.956, 8.827], [2.582, 0.539, 6.619], [6.294, 7.138, 6.676], [3.086, 9.116, 10.006], [7.734, 7.048, 5.995], [6.219, 8.314, 13.587], [8.362, 4.136, 10.223], [7.299, 4.882, 11.202], [8.131, 6.0, 12.019], [1.974, 4.758, 12.512], [1.638, 0.685, 10.687], [10.331, 5.324, 7.607], [3.566, 4.431, 10.52], [0.986, 5.054, 10.05], [8.709, 2.809, 9.385], [6.599, 3.903, 12.311], [3.7, 4.014, 5.928], [6.086, 8.788, 9.16], [9.287, 1.077, 14.453], [1.545, 6.756, 22.089], [5.043, 0.073, 23.617], [-0.205, 0.387, 21.79], [5.042, 2.88, 23.555], [1.792, 4.197, 19.696], [8.546, 1.506, 22.084], [2.658, 6.255, 14.003], [8.209, 2.02, 16.742], [1.543, 0.074, 23.612], [3.406, 3.078, 19.364], [2.239, 4.454, 15.156], [5.046, 8.133, 23.563], [5.046, 6.757, 22.093], [1.462, 6.862, 15.989], [6.45, 9.616, 16.95], [3.296, 9.422, 23.188], [1.46, 7.395, 19.895], [-0.204, 9.424, 23.186], [2.581, 9.402, 18.125], [3.294, 0.388, 21.797], [8.545, 5.321, 23.614], [5.04, 5.32, 23.616], [6.799, 8.165, 21.612], [1.592, 0.647, 18.096], [-0.206, 5.64, 21.795], [8.881, 0.738, 18.145], [8.555, 6.956, 19.987], [1.543, 5.32, 23.61], [3.294, 5.64, 21.794], [1.541, 2.88, 23.549], [6.794, 5.641, 21.801], [5.027, 4.413, 19.764], [3.288, 2.91, 21.599], [-0.208, 4.169, 23.179], [3.675, 7.122, 17.88], [-0.206, 8.161, 21.608], [8.595, 4.256, 19.68], [0.014, 3.441, 19.485], [3.291, 4.17, 23.181], [5.043, 1.506, 22.088], [5.165, 1.543, 16.474], [3.978, 4.26, 17.465], [6.796, 9.423, 23.193], [5.129, 1.91, 19.891], [1.543, 1.505, 22.081], [6.492, 8.47, 19.62], [1.548, 8.131, 23.558], [8.543, 2.882, 23.553], [-0.21, 2.911, 21.596], [0.352, 5.211, 16.079], [5.133, 5.694, 18.204], [10.168, 8.211, 19.456], [8.238, 1.666, 19.813], [6.793, 2.914, 21.602], [6.795, 0.391, 21.803], [8.546, 8.132, 23.566], [4.906, 9.506, 19.641], [9.047, 9.861, 16.536], [6.793, 4.171, 23.186], [6.728, 3.188, 19.559], [3.364, 8.218, 19.522], [0.017, -0.418, 18.905], [8.549, 0.074, 23.614], [8.478, 5.721, 18.168], [1.822, 1.534, 19.914], [5.079, 6.94, 19.962], [4.133, 9.844, 15.603], [0.948, -0.164, 13.095], [3.303, 8.164, 21.607], [-0.127, 4.875, 18.0], [8.546, 6.76, 22.094], [4.213, 6.875, 15.399], [2.455, 8.31, 14.103], [-0.016, 1.996, 18.057], [4.29, 6.117, 13.003], [8.103, 9.436, 18.953], [5.145, 3.594, 14.574], [8.775, 6.321, 13.921], [2.806, 2.098, 17.567], [5.412, 6.872, 14.071], [10.314, 3.199, 15.388], [9.449, 7.571, 17.698], [6.384, 0.239, 14.556], [2.874, 8.257, 16.324], [2.869, 10.316, 13.947], [1.105, 3.279, 13.702], [8.902, 5.746, 16.001], [7.873, 3.377, 14.476], [0.062, 5.396, 13.97], [6.806, 4.548, 17.908], [7.96, 8.632, 17.237], [3.808, 2.949, 15.898], [1.413, 10.082, 15.89], [10.148, 9.834, 14.85]]}, "run_times": ["melt and quench of 2 cells with the learned potential PET-MAD, 64 runs (167 atoms): 2,811 to 7,148 s each on 4 vCPUs (AMD EPYC, Intel Xeon).", "r²SCAN relaxation, 128 runs (167 atoms): 130 to 963 s each on 16 vCPUs (AMD EPYC, Intel Xeon).", "HSE06 single point, 4 runs (167 atoms): 444 to 1,041 s each on 16 vCPUs (AMD EPYC, Intel Xeon)."]}